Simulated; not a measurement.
{"property": "adsorption energy", "adsorbate": "butadiene", "adsorbate_name": "1,3-butadiene", "adsorbate_formula": "C4H6", "surface": "bare Cu(111)", "series": ["Adsorption of butadiene on the metals, nitrides and oxides that meet in selective deposition, changing the surface"], "definition": "The energy of the slab with one adsorbate, less those of the relaxed clean slab and the free adsorbate, so that a negative one means binding. It has no zero-point, thermal or spin–orbit term.", "method": "Plane-wave PAW DFT, with a dipole correction and Gaussian smearing of 0.2 eV, extrapolated to none. r²SCAN+rVV10 relaxed the slabs at a cutoff of 570 eV with a shifted 2×2 mesh, and their energies are single points with a shifted 4×4 mesh. rev-vdW-DF2 and vdW-DF2 each relaxed the lowest structure and its references again, with no search of its own (so a looser form may be lower in it) and with the slab scaled to its own lattice, at 510 eV (570 for vdW-DF2). The free adsorbate is in a box, at Γ with 0.01 eV of smearing, relaxed from a conformer that the learned potential OrbMol chose. The DFT code's cutoffs are the middle of a smooth edge, and its single points have its search for lower electronic states. The slab's runs have no spin.", "slab": "The slab was cut from the bulk crystal, with 4 atomic layers. The lowest 2 are held at the bulk's places. Its cell has 64 Cu, and one adsorbate on one side, which is 1.14 per nm².", "search": "The learned potential PET-MAD with D3 and another learned potential proposed poses from 240 starts and 54 further moves. DFT took a few steps in 6 trials, and went on to relax 2. The search was for the whole molecule, and didn't look for its reactions, whose products may lie much lower. Starts were put in contact, so a barrier may lie between the gas and a structure here.", "known_errors": "Against 16 measured energies of NH₃ and small organic molecules on Cu, Ag, Au and Pt, r²SCAN+rVV10 failed our check. It missed them by 0.22 eV on average (31% of their mean), always binding too strongly, and changes between like cases by 0.22 eV (42%). The other methods' errors in the energies were 11% in rev-vdW-DF2, 34% in vdW-DF2 and 55% in RPBE (4 cases). Against the RPA on its own structures, on Cu, Ru, Mo and TiN, r²SCAN+rVV10 bound molecules more strongly by 0.42 eV on average (44%, in 38 cases), and atoms and radicals by 0.45 eV (12%, in 17). rev-vdW-DF2 did so by 21% and 13%. In 70 random cases, two searches that were at least as thorough as this one differed by over 0.05 eV in five (by up to 1.2 eV, or about 50%), and in a sixth only one of them found a minimum with the molecule whole. So a lower structure is missed in a few per cent or more. In 25 cases, 1.3 to 2 times the area moved the energy by 0.02 eV on average (1%), and 0.19 at most. On ten metallic faces two more held layers moved CO's and O's energies by 0.06 eV on average (2%), and by 0.13 at most.", "adsorption_energy_eV": {"r²SCAN+rVV10": -1.12, "rev-vdW-DF2": -0.77, "vdW-DF2": -0.38}, "agreement": "The 3 functionals agree on the sign. They span 0.74 eV, or 66% of r²SCAN+rVV10's value.", "log10_of_the_desorption_rate_per_s": {"about": "Only an estimate, which takes the binding energy for the barrier. Its prefactor of 1e16 per second is assumed, and could be off by two or three powers of ten. Each 0.1 eV of error in the energy is about another, and r²SCAN+rVV10 mostly binds too strongly, so the true rate is probably higher, and may lie outside the range. A reaction may come first.", "150 °C": {"r²SCAN+rVV10": 3, "range_over_the_functionals": [3, 11]}, "300 °C": {"r²SCAN+rVV10": 6, "range_over_the_functionals": [6, 13]}}, "in_r²SCAN+rVV10": {"geometry": {"about": "A bond here is a distance within 0.4 Å of the sum of two covalent radii, or 0.3 Å with H.", "binding": "4 of its C are each bonded to 1 Cu of the surface.", "bonds_to_the_surface": {"adsorbate C (which had bonds to 1 C and 2 H) to surface Cu": {"ang": [2.16, 2.17], "bond_index_ICOBI": [0.2, 0.19]}, "adsorbate C (which had bonds to 2 C and 1 H) to surface Cu": {"ang": [2.18, 2.2], "bond_index_ICOBI": [0.16, 0.15]}}, "height_of_its_lowest_C_over_the_outermost_Cu_ang": 2.19, "its_most_changed_bonds_free_and_adsorbed_ang": {"C–C": [[1.336, 1.395], [1.336, 1.394], [1.446, 1.438]]}, "largest_move_in_the_slab_but_for_H_ang": {"Cu": 0.16}, "shortest_distance_to_its_periodic_images_ang": 4.6}, "parts_of_the_energy_eV": {"straining_the_slab": 0.16, "straining_the_adsorbate": 0.4, "between_its_periodic_images_without_the_slab": 0.0, "joining_the_two_in_those_shapes": -1.68}, "rVV10's_term_within_the_whole_eV": -0.47, "bader_charges_e": {"net_on_the_adsorbate's_atoms": -0.21, "at_its_closest_bonds_before_and_after": {"adsorbate C (which had bonds to 1 C and 2 H)": [-0.04, -0.14], "adsorbate C (which had bonds to 2 C and 1 H)": [-0.01, -0.1], "surface Cu": [-0.03, 0.13]}}, "dipole_of_the_free_adsorbate_debye": 0.0, "work_function_clean_and_covered_eV": [4.93, 3.99], "d_band_centre_of_the_clean_site_from_the_fermi_level_eV": {"Cu": -2.6}, "structure": {"about": "In Å, from the slab's nearest atom, with z along the outward normal.", "cell_ang": [[10.07, 0.0, 0.0], [-5.035, 8.721, 0.0], [0.0, 0.0, 27.0]], "adsorbate": ["C -0.47 -0.32 2.09", "C 0.70 0.45 2.04", "C 0.71 1.89 2.04", "C 1.88 2.65 2.05", "H -1.42 0.16 2.28", "H -0.40 -1.37 2.34", "H 1.66 -0.05 2.14", "H -0.25 2.39 2.17", "H 2.84 2.16 2.23", "H 1.83 3.70 2.30"], "nearest_atoms_of_the_slab": ["Cu 0.00 0.00 0.00", "Cu 1.31 2.29 -0.01", "Cu 2.58 0.01 -0.20", "Cu -1.27 2.26 -0.20", "Cu 3.82 2.23 -0.17", "Cu 2.55 4.43 -0.16", "Cu -2.52 0.05 -0.16", "Cu -1.25 -2.14 -0.16", "Cu 0.00 4.45 -0.18", "Cu 1.30 -2.17 -0.19", "Cu 3.81 -2.13 -0.15", "Cu -2.50 4.41 -0.15", "Cu 1.27 6.60 -0.15", "Cu 0.03 -4.31 -0.16", "Cu 5.06 0.05 -0.15"]}}, "as_the_other_functionals_relaxed_it": {"rev-vdW-DF2": {"lattice_longer_by_percent": 1.3, "bond_from_its_C_to_Cu_ang": 2.21}, "vdW-DF2": {"lattice_longer_by_percent": 5.4, "binding": "No atom of it is within bonding distance of the surface, and it has no ordinary hydrogen bond.", "distance_from_its_C_to_Cu_ang": 3.31}}, "orbital_levels_from_the_vacuum_eV": {"about": "An empty level within 1.2 eV of the vacuum is left out.", "r²SCAN+rVV10": {"free_adsorbate": {"highest_filled": -5.96, "lowest_empty": -1.67}}}, "runs_below": "They are those on the slab with its adsorbate, and any that ran out of memory. The references' had like inputs, and are left out with their warnings. The first steps were stopped after six on purpose, which the DFT code can call a failure.", "run_times": ["relaxations with a learned potential, and not DFT (74 atoms): 27 s on one shared H100.", "search for poses with the learned potential PET-MAD-S 1.6.0 and D3 (74 atoms): 1,257 s on 16 vCPUs (AMD EPYC).", "r²SCAN+rVV10 first steps from several poses in the DFT code, 2 runs (74 atoms): 409 to 877 s each on 8 vCPUs (AMD EPYC).", "r²SCAN+rVV10 relaxation, 2 runs (74 atoms): 324 to 647 s each on 8 vCPUs (AMD EPYC).", "r²SCAN+rVV10 single point (74 atoms): 695 s on 16 vCPUs (AMD EPYC).", "rev-vdW-DF2 relaxation (74 atoms): 250 s on 8 vCPUs (AMD EPYC).", "rev-vdW-DF2 single point (74 atoms): 86 s on 16 vCPUs (AMD EPYC).", "vdW-DF2 relaxation (74 atoms): 1,031 s on 8 vCPUs (AMD EPYC).", "vdW-DF2 single point (74 atoms): 116 s on 16 vCPUs (AMD EPYC)."]}